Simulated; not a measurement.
{"formula": "Ba3Y2MoO9", "space_group": "Immm", "property": "Bader charges", "method": {"name": "r²SCAN, with Bader's analysis of the density", "program": "our DFT code", "known_error": "In our tests on over 100 crystals, our DFT code's and VASP's mean charges of an element differed by 0.01 e in the median, and by about 0.3 e at most, in perchlorates, where our DFT code's match a calculation with all the electrons."}, "notes": ["Sites are numbered by element in the order of the structure's list, and are given only where an element's atoms differ by 0.05 e or more.", "A Bader charge is not an oxidation state: in a salt it's usually smaller, and in an alloy it also counts how the atoms share the space.", "Our own script averages the atoms' charges, and gives any maximum of the density on a bond between two like atoms of a non-metal or metalloid to those atoms.", "The remaining notes are on the crystal's structure and ground state.", "The gap in r²SCAN is typically 20 to 30% too narrow, by our tests."], "caution": "The crystal's structure or ground state is in some doubt; see the notes after the results.", "structure": {"cell": {"a": 6.029, "b": 8.54, "c": 18.07}, "sites": [["Ba", "4g", 0, 0.2381, 0], ["Ba", "8l", 0, 0.259, 0.3382], ["Y", "2b", 0, 0.5, 0.5], ["Y", "2c", 0.5, 0.5, 0], ["Y", "4i", 0, 0, 0.1719], ["Mo", "4j", 0.5, 0, 0.3348], ["O", "4h", 0, 0.2463, 0.5], ["O", "8l", 0, 0.2731, 0.1701], ["O", "8m", 0.2501, 0, 0.0899], ["O", "8m", 0.2698, 0, 0.2613], ["O", "8m", 0.2757, 0, 0.4108]], "relaxed_in": "r²SCAN", "starting_structure": "a calculated one from the Materials Project"}, "values": {"mean_charges_e": {"Ba": 1.59, "Y": 2.18, "Mo": 2.88, "O": -1.34}, "charges_of_unlike_sites_e": {"O1": -1.46, "O2": -1.28, "O3": -1.45, "O4": -1.28, "O5": -1.27}, "mean_basin_volumes_Å3": {"Ba": 23.7, "Y": 11.8, "Mo": 8.4, "O": 14.4}}, "ground_state": {"method": "r²SCAN", "program": "our DFT code", "energy_above_hull_meV_per_atom": 22, "magnetic_order": "none"}, "notes_on_the_results": {"notes": ["The remaining notes are on the crystal's structure and ground state.", "The crystal lies 22 meV per atom above another structure of this formula, one built by analogy with a form of Ba₃Er₂MoO₉, in space group C2/c."]}, "run_times": {"this_property": ["Our DFT code, r²SCAN single point with Bader charges (30 atoms, 72 k-points): 18 s on 16 vCPUs (AMD EPYC)."]}}